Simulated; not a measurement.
{"subject": "A step of wet etching: the Si–C bond of SiF₃–CH=CH₂, attacked in water by H₃O⁺ (hydrolysis), with 3 further water molecules", "context": "The cluster is a free molecule that stands for one site of a low-k film, as made or after a plasma, with no lattice to hold it. The etchant is met in acid baths. Clusters and etchants are crossed systematically, so this needn't be a workable etch, and one step's rate isn't a film's etch rate.", "cluster_smiles": "C=[CH:2][Si:1](F)(F)F", "etchant_smiles": "[OH3+:3]", "numbered_atoms": "1 is the centre, 2 leaves it, and 3 or an atom like it attacks. Protons on N, O, S and halogens are free to move, so the names are of the starting forms.", "total_charge": 1, "method": {"search": "A learned potential (OrbMol-v2), with a correction for the solvent that we fitted to DFT, searched at random for the complexes, intermediates and saddles, with protons passing directly or by way of the other molecules. It kept only paths on which the named etchant breaks the named bond, though a water may bind the centre too, and which leave the cluster's other bonds whole. So an attack by another of the molecules, on another bond or on a capping group may be faster. Most of that search ran on a quicker network that we taught to copy the potential, which then refined the lowest. All structures are closed shells, so no path by way of radicals, or of the solid's own electrons and holes, was searched.", "structures_and_vibrations": "B3LYP-D4 in PySCF, in a C-PCM continuum of water with SMD's radii (but at least 2 Å for metals), then converged the lowest candidates, followed each saddle downhill to both its ends by relaxations in short steps, and gave the vibrations, by differences of its forces. Its basis is def2-SVP on H to F, and def2-TZVP on heavier atoms without the main groups' f functions, with diffuse functions on N, chalcogens and halogens. Every structure, vibration and energy here is from DFT or beyond. ", "energies": "Final energies are single points by PySCF, in the def2-TZVPD basis with density fitting, in SMD's continuum of water at 25 °C, with SMD18's radii for Br and I and at least 2 Å for each metal. Elements past Kr have def2's scalar-relativistic core potentials, and there is no other relativity, no spin–orbit coupling and no counterpoise correction. The second continuum is C-PCM, with 1.2 times the van der Waals radii (1.32 Å for H, and at least 2.4 Å for metals) and no surface tensions. The values in a vacuum are on the same structures. There most ions with two or more negative charges don't bind their last electrons, which only the basis holds in. CCSD(T) is a composite estimate of its basis limit in a vacuum, with ωB97M-V's solvation energy added: Hartree–Fock in quadruple zeta, MP2's correlation extrapolated from triple and quadruple zeta (both by PySCF), and Psi4's DLPNO-CCSD(T) less its local MP2 in triple zeta, with its normal cut-offs, but for a tight one on pairs and looser ones on triples. The bases are jun-cc-pV(n+d)Z for H, B to F and Al to Cl, cc-pwCVnZ for the d block, and aug-cc-pwCVnZ less its highest diffuse shell for the heavier p block, with core potentials from Cu on. The d block's outer cores and the heavier p block's d shells are correlated, and other cores are frozen. On 14 small reactions of ours, the local approximation was 0.014 eV (0.6% of their mean size) from canonical CCSD(T) on average, and at most 0.04 eV (3%), and bound every complex a little too weakly.", "charges_and_bond_orders": "Charges, Wiberg's bond orders (both in intrinsic atomic orbitals) and frontier levels are ωB97M-V's in SMD. Atoms are numbered by their lines in that point's own structure, and angles are in degrees.", "free_energies": "A free energy adds to each method's energy the zero-point and thermal terms of a rigid rotor and harmonic oscillator, with Grimme's free-rotor entropy for soft modes, at 1 mol/L. Each state is the lowest arrangement that was found for it, with no symmetry number or entropy of conformers, so values are for one bond. Changes of conformer and of hydrogen bonds, the moves of protons away from an intermediate's centre or within the reactants' and products' complexes, and a metal's uptake of water are all taken to be fast.", "barriers_and_rates": "The barrier is the largest rise in free energy along the path, from the separate reactants, their complex, or any intermediate that is reached before that rise's top. B3LYP-D4, with estimated thermal terms, judges which minima off the path are so reached. But where such a minimum seemed deep enough to raise the barrier, and its way in lay within about 30 kJ/mol of that top, ωB97M-V at 25 °C settles it for all methods. Every method's barrier is along the path that is lowest by ωB97M-V, which needn't be its own lowest. Rates are Eyring's, with no tunnelling or recrossing. The continuum is that of pure water at 25 °C at every temperature, which is a rough stand-in for a hot or concentrated bath, and its own entropy is counted in the energy. Bringing molecules together costs a gas's entropy here, so a barrier from the separate reactants probably grows too fast with temperature, by roughly 15 kJ/mol in 100 K, and these rates give no reliable activation energy."}, "known_errors": "These calculations missed their check against measurements, in every method. On 31 measured rates of molecules in water, ωB97M-V's barriers are 13 kJ/mol (17%) off on average, which is over a hundredfold in rate. It orders 49 of 53 clearly different pairs of molecules' rates rightly, but its differences are about as far off as the measured ones are large. Against 19 etch rates of Si, Ge and their compounds, each taken as one site's barrier, it's 27 kJ/mol (30%) off, and orders only 16 of 21 clear pairs rightly, so it doesn't predict selectivities. Its 22 activation energies are 30 kJ/mol (51%) too low on average. No molecule tested an oxidation, fluoride's attack on Si, or any bond of Si or Ge but Si–O, and nothing tested HfO₂, ZrO₂, a low-k film or any III–V compound but AlN. H₃O⁺ has to stay beside the bond, and one of its own few waters attacks, so its barrier is probably higher than in a bath. Water's own path also runs in such a bath, so a barrier above water's doesn't mean that this etchant slows the step. In our own tests, three new searches in place of the one, with an earlier and less thorough way of following them up, moved 102 barriers by 4 kJ/mol (6%) on average, 13 of them by over 10, and by at most 26. Converging and vibrating the structures again in a triple-zeta basis on every atom moved 21 smaller cases' barriers by 1.2 kJ/mol (1.4%) on average, and by at most 4. The forces leave out the grid's response. Adding it, on a finer grid, moved 34 structures' free energies by 0.3 kJ/mol on average (0.4% of a typical barrier), and by at most 3.", "separate_reactants": {"about": "The zero of every level is the cluster alone at 1 mol/L, and the etchant together with its waters at 1 mol/L, each in the continuum.", "cluster": {"centre": "Si3", "centre's_charge": 2.03, "centre's_neighbours": [{"atoms": "Si3–C2", "group": "CH(C), which leaves", "length_ang": 1.812, "bond_order": 0.82, "charge": -0.67}, {"atoms": "Si3–F4", "group": "F", "length_ang": 1.598, "bond_order": 0.66, "charge": -0.57, "hydrogen_bonds_accepted": 0, "angle_from_the_leaving_atom": 113}, {"atoms": "Si3–F5", "group": "F", "length_ang": 1.595, "bond_order": 0.66, "charge": -0.57, "hydrogen_bonds_accepted": 0, "angle_from_the_leaving_atom": 112}, {"atoms": "Si3–F6", "group": "F", "length_ang": 1.598, "bond_order": 0.66, "charge": -0.57, "hydrogen_bonds_accepted": 0, "angle_from_the_leaving_atom": 114}], "highest_filled_eV": -10.8, "lowest_empty_eV": 0.924}, "etchant_with_its_waters": {"molecules": "H₃O⁺ + 3 H₂O", "highest_filled_eV": -12.24, "imaginary_modes_counted_as_real_per_cm": ["30i"]}}, "mechanism": "associative: the centre takes a new group, and the bond breaks afterwards", "lowest_path_found": [{"point": "the reactants' complex", "molecules": "SiC₂H₃F₃ + H₃O⁺ + 3 H₂O", "free_energy_at_25_C_kJ_per_mol": {"ωB97M-V": 36.7, "PBE0-D3(BJ)": 37.4, "r²SCAN-D4": 35.1, "LC-ωPBE-D3(BJ)": 39.2, "CCSD(T)": 39.4, "ωB97M-V in C-PCM": 44.9}, "energy_without_thermal_terms_by_ωB97M-V_kJ_per_mol": -20.4, "centre": "Si3", "centre's_charge": 2.0, "centre's_neighbours": [{"atoms": "Si3–C2", "group": "CH(C), which leaves", "length_ang": 1.816, "bond_order": 0.83, "charge": -0.65}, {"atoms": "Si3–F4", "group": "F", "length_ang": 1.596, "bond_order": 0.66, "charge": -0.57, "hydrogen_bonds_accepted": 0, "angle_from_the_leaving_atom": 115}, {"atoms": "Si3–F5", "group": "F", "length_ang": 1.602, "bond_order": 0.64, "charge": -0.56, "hydrogen_bonds_accepted": 0, "angle_from_the_leaving_atom": 116}, {"atoms": "Si3–F6", "group": "F", "length_ang": 1.602, "bond_order": 0.65, "charge": -0.58, "hydrogen_bonds_accepted": 0, "angle_from_the_leaving_atom": 110}], "imaginary_modes_counted_as_real_per_cm": ["93i"]}, {"point": "held point 1", "what": "No lower saddle was found for this part, in which Si3–O8 forms. In its place this is the structure relaxed with Si3–O8 held apart, from which DFT falls to the bonded side when it's let go.", "force_left_on_that_bond_eV_per_ang": 0.04, "free_energy_at_25_C_kJ_per_mol": {"ωB97M-V": 53.1, "PBE0-D3(BJ)": 52.8, "r²SCAN-D4": 51.8, "LC-ωPBE-D3(BJ)": 54.5, "CCSD(T)": 56.2, "ωB97M-V in C-PCM": 68.7}, "energy_without_thermal_terms_by_ωB97M-V_kJ_per_mol": -2.5, "note": "By ωB97M-V, with the thermal terms, it lies under a neighbouring minimum, and so is no barrier from that side.", "centre": "Si3", "centre's_charge": 2.01, "centre's_neighbours": [{"atoms": "Si3–C2", "group": "CH(C), which leaves", "length_ang": 1.814, "bond_order": 0.83, "charge": -0.65}, {"atoms": "Si3–F4", "group": "F", "length_ang": 1.596, "bond_order": 0.66, "charge": -0.57, "hydrogen_bonds_accepted": 0, "angle_from_the_leaving_atom": 112}, {"atoms": "Si3–F5", "group": "F", "length_ang": 1.604, "bond_order": 0.64, "charge": -0.56, "hydrogen_bonds_accepted": 1, "angle_from_the_leaving_atom": 114}, {"atoms": "Si3–F6", "group": "F", "length_ang": 1.595, "bond_order": 0.66, "charge": -0.57, "hydrogen_bonds_accepted": 0, "angle_from_the_leaving_atom": 115}, {"atoms": "Si3–O8", "group": "OH₂", "length_ang": 3.369, "bond_order": 0, "charge": -0.82, "hydrogen_bonds_accepted": 0, "angle_from_the_leaving_atom": 77}], "other_imaginary_modes_counted_as_real_per_cm": ["39i"]}, {"point": "intermediate 1", "what": "an adduct", "molecules": "SiC₂H₅OF₃ + H₃O⁺ + 2 H₂O", "free_energy_at_25_C_kJ_per_mol": {"ωB97M-V": 56.6, "PBE0-D3(BJ)": 58.0, "r²SCAN-D4": 54.5, "LC-ωPBE-D3(BJ)": 59.0, "CCSD(T)": 65.2, "ωB97M-V in C-PCM": 73.9}, "energy_without_thermal_terms_by_ωB97M-V_kJ_per_mol": -14.8, "centre": "Si3", "centre's_charge": 1.93, "centre's_neighbours": [{"atoms": "Si3–C2", "group": "CH(C), which leaves", "length_ang": 1.848, "bond_order": 0.79, "charge": -0.64}, {"atoms": "Si3–F4", "group": "F", "length_ang": 1.637, "bond_order": 0.59, "charge": -0.58, "hydrogen_bonds_accepted": 1, "angle_from_the_leaving_atom": 122}, {"atoms": "Si3–F5", "group": "F", "length_ang": 1.657, "bond_order": 0.56, "charge": -0.62, "hydrogen_bonds_accepted": 0, "angle_from_the_leaving_atom": 99}, {"atoms": "Si3–F6", "group": "F", "length_ang": 1.623, "bond_order": 0.62, "charge": -0.59, "hydrogen_bonds_accepted": 0, "angle_from_the_leaving_atom": 123}, {"atoms": "Si3–O7", "group": "OH₂", "length_ang": 2.007, "bond_order": 0.34, "charge": -0.7, "hydrogen_bonds_accepted": 0, "angle_from_the_leaving_atom": 87}]}, {"point": "saddle 1", "what": "Between the two ends of its descents, Si3–O7 forms, Si3–C2 breaks, H16 moves from O7 to C2 and H18 moves from O8 to O10.", "unstable_mode_per_cm": "876i", "that_mode_mostly_changes": ["O7–H16", "C2–H16"], "free_energy_at_25_C_kJ_per_mol": {"ωB97M-V": 148.4, "PBE0-D3(BJ)": 140.3, "r²SCAN-D4": 124.0, "LC-ωPBE-D3(BJ)": 146.9, "CCSD(T)": 165.0, "ωB97M-V in C-PCM": 161.4}, "energy_without_thermal_terms_by_ωB97M-V_kJ_per_mol": 85.0, "centre": "Si3", "centre's_charge": 1.97, "centre's_neighbours": [{"atoms": "Si3–C2", "group": "CH₂(C), which leaves", "length_ang": 1.963, "bond_order": 0.54, "charge": -0.67}, {"atoms": "Si3–F4", "group": "F", "length_ang": 1.634, "bond_order": 0.61, "charge": -0.59, "hydrogen_bonds_accepted": 0, "angle_from_the_leaving_atom": 118}, {"atoms": "Si3–F5", "group": "F", "length_ang": 1.687, "bond_order": 0.52, "charge": -0.63, "hydrogen_bonds_accepted": 0, "angle_from_the_leaving_atom": 87}, {"atoms": "Si3–F6", "group": "F", "length_ang": 1.677, "bond_order": 0.52, "charge": -0.64, "hydrogen_bonds_accepted": 0, "angle_from_the_leaving_atom": 91}, {"atoms": "Si3–O7", "group": "OH₂", "length_ang": 3.294, "bond_order": 0, "charge": -0.68, "hydrogen_bonds_accepted": 1, "angle_from_the_leaving_atom": 54}, {"atoms": "Si3–O8", "group": "OH", "length_ang": 1.686, "bond_order": 0.67, "charge": -0.83, "hydrogen_bonds_accepted": 1, "angle_from_the_leaving_atom": 125}], "other_changing_bonds": [{"atoms": "C2–H16", "length_ang": 1.284, "bond_order": 0.5}, {"atoms": "O7–H16", "length_ang": 1.387, "bond_order": 0.28}, {"atoms": "O8–H18", "length_ang": 1.446, "bond_order": 0.22}, {"atoms": "O10–H18", "length_ang": 1.053, "bond_order": 0.6}]}, {"point": "the products' complex", "molecules": "SiHOF₃ + C₂H₄ + H₃O⁺ + 2 H₂O", "energy_without_thermal_terms_by_ωB97M-V_kJ_per_mol": -93.3, "centre": "Si3", "centre's_charge": 2.14, "centre's_neighbours": [{"atoms": "Si3–C2", "group": "CH₂(C), which leaves", "length_ang": 3.693, "bond_order": 0, "charge": -0.34}, {"atoms": "Si3–F4", "group": "F", "length_ang": 1.585, "bond_order": 0.66, "charge": -0.57, "hydrogen_bonds_accepted": 0}, {"atoms": "Si3–F5", "group": "F", "length_ang": 1.59, "bond_order": 0.66, "charge": -0.57, "hydrogen_bonds_accepted": 0}, {"atoms": "Si3–F6", "group": "F", "length_ang": 1.585, "bond_order": 0.66, "charge": -0.57, "hydrogen_bonds_accepted": 0}, {"atoms": "Si3–O7", "group": "OH", "length_ang": 1.589, "bond_order": 0.82, "charge": -0.91, "hydrogen_bonds_accepted": 1}]}], "barrier": {"range_over_the_methods_kJ_per_mol": 41.0, "that_range_as_percent_of_ωB97M-V's_barrier": 28, "by_ωB97M-V_it_runs": "from the separate reactants to saddle 1", "its_parts_by_ωB97M-V_kJ_per_mol": {"energy_in_a_vacuum": 138.9, "the_continuum": -53.9, "zero_point_energy": 2.3, "thermal_enthalpy": -6.9, "minus_T_times_entropy": 67.9}, "the_same_rise_by_the_structures'_B3LYP-D4_kJ_per_mol": 145.8}, "rates": [{"celsius": 25, "barrier_by_ωB97M-V_kJ_per_mol": 148.4, "log10_of_the_rate_per_second_with_1_mol_per_L_of_etchant": {"ωB97M-V": -13.2, "PBE0-D3(BJ)": -11.8, "r²SCAN-D4": -8.9, "LC-ωPBE-D3(BJ)": -12.9, "CCSD(T)": -16.1, "ωB97M-V in C-PCM": -15.5}, "log10_of_the_dilute_rate_constant_from_the_separate_reactants_by_ωB97M-V_L_per_mol_s": -13.2}, {"celsius": 80, "barrier_by_ωB97M-V_kJ_per_mol": 160.3, "log10_of_the_rate_per_second_with_1_mol_per_L_of_etchant": {"ωB97M-V": -10.9, "PBE0-D3(BJ)": -9.7, "r²SCAN-D4": -7.3, "LC-ωPBE-D3(BJ)": -10.6, "CCSD(T)": -13.3, "ωB97M-V in C-PCM": -12.8}}, {"celsius": 160, "barrier_by_ωB97M-V_kJ_per_mol": 177.6, "log10_of_the_rate_per_second_with_1_mol_per_L_of_etchant": {"ωB97M-V": -8.5, "PBE0-D3(BJ)": -7.5, "r²SCAN-D4": -5.5, "LC-ωPBE-D3(BJ)": -8.3, "CCSD(T)": -10.5, "ωB97M-V in C-PCM": -10.0}}], "another_path": {"mechanism": "associative: the centre takes a new group, and the bond breaks afterwards", "points": ["the reactants' complex", {"point": "saddle 2", "what": "Between the two ends of its descents, Si3–O10 forms and H21 moves from O10 to O9.", "unstable_mode_per_cm": "392i", "that_mode_mostly_changes": ["O10–H21", "O9–H21"], "free_energy_at_25_C_kJ_per_mol": {"ωB97M-V": 83.3, "PBE0-D3(BJ)": 80.7, "r²SCAN-D4": 73.2, "LC-ωPBE-D3(BJ)": 82.2, "CCSD(T)": 94.1, "ωB97M-V in C-PCM": 110.6}, "energy_without_thermal_terms_by_ωB97M-V_kJ_per_mol": 12.5, "centre": "Si3", "centre's_charge": 1.92, "centre's_neighbours": [{"atoms": "Si3–C2", "group": "CH(C), which leaves", "length_ang": 1.857, "bond_order": 0.78, "charge": -0.62}, {"atoms": "Si3–F4", "group": "F", "length_ang": 1.639, "bond_order": 0.6, "charge": -0.6, "hydrogen_bonds_accepted": 0, "angle_from_the_leaving_atom": 123}, {"atoms": "Si3–F5", "group": "F", "length_ang": 1.638, "bond_order": 0.6, "charge": -0.6, "hydrogen_bonds_accepted": 0, "angle_from_the_leaving_atom": 120}, {"atoms": "Si3–F6", "group": "F", "length_ang": 1.683, "bond_order": 0.54, "charge": -0.64, "hydrogen_bonds_accepted": 0, "angle_from_the_leaving_atom": 94}, {"atoms": "Si3–O10", "group": "OH", "length_ang": 1.897, "bond_order": 0.41, "charge": -0.74, "hydrogen_bonds_accepted": 2, "angle_from_the_leaving_atom": 94}], "other_changing_bonds": [{"atoms": "O9–H21", "length_ang": 1.156, "bond_order": 0.47}, {"atoms": "O10–H21", "length_ang": 1.274, "bond_order": 0.36}]}, {"point": "intermediate 2", "what": "an adduct", "molecules": "SiC₂H₄OF₃⁻ + 2 H₃O⁺ + H₂O", "free_energy_at_25_C_kJ_per_mol": {"ωB97M-V": 71.7, "PBE0-D3(BJ)": 71.8, "r²SCAN-D4": 65.3, "LC-ωPBE-D3(BJ)": 71.8, "CCSD(T)": 82.3, "ωB97M-V in C-PCM": 91.9}, "energy_without_thermal_terms_by_ωB97M-V_kJ_per_mol": 0.1, "centre": "Si3", "centre's_charge": 1.9, "centre's_neighbours": [{"atoms": "Si3–C2", "group": "CH(C), which leaves", "length_ang": 1.858, "bond_order": 0.77, "charge": -0.62}, {"atoms": "Si3–F4", "group": "F", "length_ang": 1.643, "bond_order": 0.6, "charge": -0.6, "hydrogen_bonds_accepted": 0, "angle_from_the_leaving_atom": 120}, {"atoms": "Si3–F5", "group": "F", "length_ang": 1.78, "bond_order": 0.42, "charge": -0.59, "hydrogen_bonds_accepted": 1, "angle_from_the_leaving_atom": 90}, {"atoms": "Si3–F6", "group": "F", "length_ang": 1.693, "bond_order": 0.52, "charge": -0.65, "hydrogen_bonds_accepted": 0, "angle_from_the_leaving_atom": 96}, {"atoms": "Si3–O10", "group": "OH", "length_ang": 1.701, "bond_order": 0.64, "charge": -0.82, "hydrogen_bonds_accepted": 1, "angle_from_the_leaving_atom": 124}]}, {"point": "saddle 3", "what": "Between the two ends of its descents, Si3–O9 forms, Si3–C2 breaks and H19 moves from O9 to C2.", "unstable_mode_per_cm": "833i", "that_mode_mostly_changes": ["O9–H19", "C2–H19"], "free_energy_at_25_C_kJ_per_mol": {"ωB97M-V": 150.5, "PBE0-D3(BJ)": 141.7, "r²SCAN-D4": 126.1, "LC-ωPBE-D3(BJ)": 148.8, "CCSD(T)": 167.6, "ωB97M-V in C-PCM": 164.0}, "energy_without_thermal_terms_by_ωB97M-V_kJ_per_mol": 86.6, "centre": "Si3", "centre's_charge": 1.97, "centre's_neighbours": [{"atoms": "Si3–C2", "group": "CH₂(C), which leaves", "length_ang": 1.963, "bond_order": 0.54, "charge": -0.66}, {"atoms": "Si3–F4", "group": "F", "length_ang": 1.68, "bond_order": 0.52, "charge": -0.63, "hydrogen_bonds_accepted": 0, "angle_from_the_leaving_atom": 87}, {"atoms": "Si3–F5", "group": "F", "length_ang": 1.633, "bond_order": 0.61, "charge": -0.59, "hydrogen_bonds_accepted": 0, "angle_from_the_leaving_atom": 118}, {"atoms": "Si3–F6", "group": "F", "length_ang": 1.685, "bond_order": 0.52, "charge": -0.64, "hydrogen_bonds_accepted": 0, "angle_from_the_leaving_atom": 91}, {"atoms": "Si3–O9", "group": "OH₂", "length_ang": 3.266, "bond_order": 0, "charge": -0.68, "hydrogen_bonds_accepted": 1, "angle_from_the_leaving_atom": 55}, {"atoms": "Si3–O10", "group": "OH", "length_ang": 1.687, "bond_order": 0.66, "charge": -0.83, "hydrogen_bonds_accepted": 1, "angle_from_the_leaving_atom": 124}], "other_changing_bonds": [{"atoms": "C2–H19", "length_ang": 1.281, "bond_order": 0.5}, {"atoms": "O9–H19", "length_ang": 1.39, "bond_order": 0.27}]}, "the products' complex"], "barrier_at_25_C_kJ_per_mol": {"ωB97M-V": 150.5, "PBE0-D3(BJ)": 141.7, "r²SCAN-D4": 126.1, "LC-ωPBE-D3(BJ)": 148.8, "CCSD(T)": 167.6, "ωB97M-V in C-PCM": 164.0}}, "net_reaction": {"about": "That bond's reaction with the neutral reagent, between separate molecules in the continuum with no explicit water, each at 1 mol/L but for water, which is pure. Against eight measured equilibria, ωB97M-V's net reactions are 28 kJ/mol (109%) too favourable for the four in which HF replaces a borate's OH, and 6 (47%) off on average for the rest.", "smiles": "C=C[Si](F)(F)F + O >> C=C + O[Si](F)(F)F", "free_energy_at_25_C_kJ_per_mol": {"ωB97M-V": -91.5, "PBE0-D3(BJ)": -85.8, "r²SCAN-D4": -95.0, "LC-ωPBE-D3(BJ)": -87.1, "CCSD(T)": -94.3, "ωB97M-V in C-PCM": -98.5}, "energy_without_thermal_terms_by_ωB97M-V_kJ_per_mol": -78.8}, "other_saddles_or_held_points": {"about": "These are the structures' own B3LYP-D4 energies, with no thermal terms, above the reactants' complex. None is on the paths above.", "list": [{"between": ["intermediate 1", "an adduct"], "is_a_saddle": true, "energy_kJ_per_mol": 56.0, "changing_bonds_ang": ["Si–O 2.68"]}, {"between": ["the products' complex", "an adduct"], "is_a_saddle": true, "energy_kJ_per_mol": 129.3, "changing_bonds_ang": ["C–Si 1.98", "C–H 1.30", "O–H 1.37"]}]}, "starts_in_the_search": 25399, "series": ["SiF₃ bound to an organic group, in which what changes is the group that leaves", "SiF₃–CH=CH₂ with each etchant"], "structures_ang": {"the separate cluster": ["C 0.295 0.194 1.524", "C 0.648 0.297 0.231", "Si -0.436 -0.240 -1.118", "F -0.798 0.928 -2.147", "F -1.829 -0.811 -0.591", "F 0.199 -1.391 -2.027", "H 0.965 0.523 2.325", "H -0.670 -0.221 1.835", "H 1.626 0.720 -0.031"], "the reactants' complex": ["C 0.338 2.397 -0.778", "C -0.451 1.309 -0.786", "Si -0.541 0.200 -2.221", "F -2.016 -0.167 -2.706", "F 0.246 -1.189 -2.086", "F 0.145 0.887 -3.495", "O -1.779 -1.407 0.000", "O 0.355 1.051 2.734", "O 0.258 -1.252 1.586", "O 2.309 -1.422 0.045", "H 0.385 3.054 0.097", "H 0.964 2.676 -1.631", "H -1.056 1.076 0.095", "H -2.601 -1.045 0.368", "H -1.997 -2.315 -0.266", "H -0.566 -1.321 0.991", "H 0.040 1.769 2.160", "H -0.202 1.100 3.529", "H 0.268 -0.329 2.029", "H 1.085 -1.329 0.984", "H 2.846 -2.214 0.209", "H 1.970 -1.527 -0.860"], "held point 1": ["C -1.080 1.548 -1.812", "C -0.846 1.245 -0.523", "Si 0.475 2.044 0.429", "F 1.381 2.979 -0.494", "F 1.504 1.016 1.105", "F -0.020 2.983 1.618", "O -1.108 -2.045 0.954", "O -1.134 0.195 2.740", "O 1.376 -1.142 -2.188", "O 1.327 -1.741 0.256", "H -1.887 1.063 -2.371", "H -0.481 2.284 -2.359", "H -1.472 0.502 -0.018", "H -1.325 -2.925 1.307", "H 0.341 -1.892 0.520", "H -1.730 -1.896 0.221", "H -0.338 0.098 3.284", "H -1.134 -0.597 2.167", "H 0.877 -0.319 -2.327", "H 2.275 -0.953 -2.504", "H 1.636 -0.961 0.757", "H 1.363 -1.485 -0.761"], "intermediate 1": ["C 0.120 1.293 2.371", "C -0.014 0.101 1.764", "Si -1.580 -0.466 0.962", "F -1.880 -0.214 -0.627", "F -2.563 0.783 1.431", "F -2.545 -1.605 1.599", "O -0.537 -2.061 0.332", "O 1.667 -1.411 -1.073", "O 1.517 1.178 -0.992", "O -0.596 1.764 -2.182", "H -0.702 2.011 2.430", "H 1.068 1.592 2.833", "H 0.855 -0.566 1.746", "H 0.276 -1.879 -0.218", "H 2.477 -1.760 -0.662", "H -1.047 -2.741 -0.142", "H 1.615 0.163 -1.033", "H 1.673 -1.749 -1.985", "H 0.635 1.438 -1.524", "H 1.359 1.404 -0.054", "H -1.246 1.124 -1.836", "H -0.552 1.605 -3.140"], "saddle 1": ["C 0.105 1.910 2.058", "C -0.802 1.626 1.081", "Si -1.411 -0.239 1.030", "F -1.848 -0.944 2.438", "F -2.972 0.365 0.817", "F 0.163 -0.790 1.205", "O 0.378 1.286 -1.278", "O -1.547 -1.161 -0.375", "O 2.234 -0.719 -1.339", "O 0.276 -2.365 -1.584", "H 0.065 2.841 2.636", "H 0.914 1.214 2.303", "H -1.579 2.377 0.901", "H 2.761 -0.833 -0.530", "H 0.797 2.152 -1.422", "H -0.200 1.348 -0.019", "H -2.385 -1.098 -0.860", "H -0.504 -1.889 -1.061", "H 2.873 -0.701 -2.071", "H 1.114 0.621 -1.278", "H 1.110 -1.777 -1.493", "H 0.459 -3.222 -1.157"], "the products' complex": ["C -1.096 -1.951 0.565", "C -1.809 -0.905 0.989", "Si 1.626 0.050 1.955", "F 1.811 -1.524 1.986", "F 2.952 0.639 2.604", "F 0.448 0.435 2.944", "O 1.426 0.578 0.470", "O -0.853 0.433 -2.322", "O 1.270 -0.782 -1.966", "O -0.463 2.178 -0.408", "H -0.506 -1.907 -0.356", "H -1.070 -2.893 1.122", "H -2.397 -0.945 1.912", "H 0.716 1.235 0.193", "H 0.061 -0.131 -2.218", "H 1.954 -0.523 -2.605", "H -1.604 -0.154 -2.114", "H -0.818 1.147 -1.606", "H 1.546 -0.404 -1.102", "H -1.832 0.037 0.432", "H -0.173 3.061 -0.695", "H -1.190 2.326 0.220"], "saddle 2": ["C -1.316 2.514 1.084", "C -2.205 1.521 0.922", "Si -1.979 -0.111 0.066", "F -1.105 -1.345 0.697", "F -2.524 -0.314 -1.466", "F -3.396 -0.769 0.692", "O 1.737 0.447 0.805", "O 2.726 -1.740 -0.122", "O 0.849 -1.317 -1.997", "O -0.318 0.378 -0.709", "H -1.577 3.426 1.633", "H -0.297 2.472 0.690", "H -3.198 1.665 1.368", "H 0.865 0.498 0.247", "H 1.502 0.393 1.750", "H 1.576 -1.613 -1.380", "H 2.197 -0.428 0.532", "H 3.661 -1.714 -0.389", "H 2.631 -2.528 0.439", "H 0.290 -2.093 -2.182", "H 0.241 -0.521 -1.419", "H -0.359 1.179 -1.259"], "intermediate 2": ["C -4.022 0.627 -0.759", "C -2.762 0.845 -0.349", "Si -1.533 -0.477 0.093", "F -1.414 -0.993 1.648", "F -0.337 0.774 0.513", "F -2.526 -1.793 -0.291", "O 1.588 0.541 2.084", "O 3.423 -0.371 0.541", "O 1.889 -0.225 -1.598", "O -0.346 -1.054 -0.981", "H -4.426 -0.384 -0.875", "H -4.701 1.453 -0.996", "H -2.432 1.887 -0.257", "H 0.784 0.654 1.463", "H 2.373 0.193 1.521", "H 1.828 1.416 2.444", "H 4.234 0.166 0.492", "H 3.714 -1.274 0.761", "H 2.510 -0.283 -0.804", "H 1.833 0.712 -1.860", "H -0.585 -1.852 -1.478", "H 0.907 -0.562 -1.311"], "saddle 3": ["C 2.750 -0.951 0.900", "C 1.732 -0.123 0.530", "Si 1.158 -0.269 -1.342", "F 1.046 1.407 -1.350", "F 2.305 -0.231 -2.504", "F 1.248 -1.950 -1.274", "O -2.294 1.012 1.296", "O -2.229 1.318 -1.255", "O -0.615 -1.151 1.255", "O -0.452 -0.344 -1.839", "H 3.556 -0.619 1.564", "H 2.798 -1.986 0.545", "H 1.759 0.896 0.929", "H -1.941 1.757 1.812", "H -3.184 0.845 1.653", "H -0.452 -1.471 2.159", "H -2.289 1.273 -0.232", "H -1.962 2.221 -1.505", "H 0.602 -0.666 0.793", "H -1.236 -0.382 1.344", "H -1.473 0.650 -1.546", "H -0.825 -1.235 -1.933"]}, "run_times": ["search by a learned potential (OrbMol-v2) plus a model of solvation, 4 runs (13 to 22 atoms): 310 to 1,665 s each on 16 vCPUs (AMD EPYC).", "convergence of saddles, with the descents to their ends, by B3LYP-D4 in C-PCM water, in PySCF, 15 runs (22 atoms): 141 to 1,985 s each on 8 vCPUs (AMD EPYC, Intel Xeon).", "relaxation of the lowest candidates by B3LYP-D4 in C-PCM water, in PySCF, 7 runs (22 atoms): 162 to 446 s each on 8 vCPUs (AMD EPYC, Intel Xeon).", "vibrations by B3LYP-D4 in C-PCM water, in PySCF, 8 runs (22 atoms): 327 to 612 s each on 16 vCPUs (AMD EPYC, Intel Xeon).", "def2-TZVPD single points in PySCF, in four functionals in SMD water, and in ωB97M-V also in C-PCM and a vacuum, 15 runs (3 to 22 atoms): 18 to 620 s each on 4 vCPUs (AMD EPYC, Intel Xeon).", "search by a learned potential (OrbMol-v2) plus a model of solvation, 4 runs (3 to 9 atoms): 10 to 93 s each on 4 vCPUs (AMD EPYC).", "relaxation of the lowest candidates by B3LYP-D4 in C-PCM water, in PySCF, 5 runs (3 to 13 atoms): 12 to 107 s each on 4 vCPUs (AMD EPYC).", "vibrations by B3LYP-D4 in C-PCM water, in PySCF, 5 runs (3 to 13 atoms): 7 to 149 s each on 4 vCPUs (AMD EPYC, Intel Xeon)."]}